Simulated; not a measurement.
{"formula": "FeNbMo2Se8", "space_group": "Pmm2", "property": "plasma frequency and Fermi velocity", "method": {"name": "r²SCAN+rVV10", "program": "The DFT code and BoltzTraP2 26.3.1", "known_error": "In our tests on 28 metals, its plasma frequencies missed the measured ones by 13% in the median and were mostly too high, most of all in the magnets Fe and FeSn, at 1.7 and 2.6 times the measured."}, "notes": ["BoltzTraP2 interpolated the bands from 378 irreducible k-points. The sums over the Fermi surface are at 300 K, without spin–orbit coupling. The plasma frequency is Drude's, unscreened. All electrons are taken to have one mean free path λ, which isn't calculated. Correlations that make electrons heavier are left out.", "These are the figures of the magnetic order that is given, and can change much with that order.", "The remaining notes are on the crystal's structure and ground state.", "Without a U, r²SCAN+rVV10 can turn an insulating sulfide or selenide with moments into a metal, as r²SCAN did GaV₄S₈ in our tests, though most such metals had no gap in HSE06 either.", "r²SCAN+rVV10 can give a metal moments that are too large, or that the real one lacks, and can choose the wrong order."], "caution": "Some of these results are doubtful; see the notes after them.", "structure": {"cell": {"a": 3.352, "b": 12.948, "c": 5.73}, "sites": [["Fe", "1a", 0, 0, 0], ["Nb", "1c", 0.5, 0, 0.4944], ["Mo", "1b", 0, 0.5, 0.3216], ["Mo", "1d", 0.5, 0.5, 0.8217], ["Se", "2g", 0, 0.128, 0.3184], ["Se", "2g", 0, 0.3727, 0.9872], ["Se", "2h", 0.5, 0.1192, 0.8472], ["Se", "2h", 0.5, 0.3725, 0.4879]], "relaxed_in": "r²SCAN+rVV10", "starting_structure": "a calculated one, made by putting other elements into a structure from the Materials Project or the Crystallography Open Database and relaxing it with the learned potential PET-OMat"}, "values": {"plasma_frequency_eV": 0.93, "rms_fermi_velocity_1e5_m_per_s": 2.25, "resistivity_times_mean_free_path_1e-16_ohm_m2": 137, "lowest_plasma_frequency_eV": 0.57, "highest_plasma_frequency_eV": 1.21, "resistivity_times_mean_free_path_along_best_axis_1e-16_ohm_m2": 97.1, "resistivity_times_mean_free_path_along_worst_axis_1e-16_ohm_m2": 290, "spin_polarisation_of_current_percent": 98}, "ground_state": {"method": "r²SCAN+rVV10", "program": "dft", "energy_above_hull_meV_per_atom": 46, "magnetic_order": "ferromagnetic", "kind_of_order_is_decided_in_this_method": false}, "notes_on_the_results": {"notes": ["The plasma frequency is 1.21 eV along a, 0.90 along c and 0.57 along b, with a root mean square of 0.93.", "The resistivity times λ is 97.1 × 10⁻¹⁶ Ω m² along a, 123 along c and 290 along b, with a harmonic mean of 137.", "The mean plasma frequency is 0.93 eV for the majority spin and 0.09 eV for the minority spin, which add in squares. In these sums the two spins have 0.13 and 0.01 states per eV and atom, with root-mean-square velocities of 2.28 and 1.06 × 10⁵ m/s. With one relaxation time, the current's spin polarisation is 98%, in favour of the majority spin.", "In this method it has few carriers, whose number rests on a slight overlap of the bands, so these figures are only rough.", "The remaining notes are on the crystal's structure and ground state.", "The magnetic order is undecided, since the lowest states are too close to rank with confidence."]}, "run_times": {"this_property": ["r²SCAN+rVV10 single point with band energies, 5 runs (12 atoms, 384 k-points, spin-polarised): from 48 s (bands at 64 k-points) to 2.1 min (bands at 320 k-points) on 16 vCPUs (AMD EPYC), summing to 7.2 min.", "BoltzTraP2, band interpolation and Boltzmann transport, 3 runs (12 atoms, 7 bands): from 3 s (64 irreducible k-points) to 4 s (160 irreducible k-points) on 4 vCPUs (AMD EPYC), summing to 10 s.", "Together these used 1.9 vCPU-hours."]}}